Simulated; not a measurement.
{"formula": "V3PdPt12", "space_group": "P4/mmm", "property": "electric field gradients and quadrupole couplings", "method": {"name": "r²SCAN", "program": "dft", "known_error": "In our tests on 74 crystals, none a known magnet or with a U, 83 quadrupole couplings lay typically 10% from the measured ones, but small ones can be far off, and in four salts with nearly degenerate d orbitals Fe's Mössbauer splittings were mostly 1.6 to 3 times too large."}, "notes": ["Spin–orbit coupling is left out, which can move the gradients at and beside Pt. In our tests it moved some heavy elements' by next to nothing, and Bi's in Bi₂Se₃ by over half.", "The gradients are those of the magnetic state, whose order, uneven filling of the orbitals or slight distortion can give a site a gradient or an asymmetry that the structure's symmetry forbids.", "The remaining notes are on the crystal's structure and ground state.", "r²SCAN can give a metal moments that are too large, or that the real one lacks, and can choose the wrong order."], "caution": "Some of these results are doubtful; see the notes after them.", "structure": {"cell": {"a": 3.893, "c": 15.691}, "sites": [["V", "1a", 0, 0, 0], ["V", "2g", 0, 0, 0.2535], ["Pd", "1b", 0, 0, 0.5], ["Pt", "1c", 0.5, 0.5, 0], ["Pt", "1d", 0.5, 0.5, 0.5], ["Pt", "2h", 0.5, 0.5, 0.2468], ["Pt", "4i", 0, 0.5, 0.1238], ["Pt", "4i", 0, 0.5, 0.3692]], "relaxed_in": "r²SCAN", "starting_structure": "a guess, made by putting other elements into another crystal's structure, and relaxing or resizing it with learned potentials"}, "values": {"sites": null}, "ground_state": {"method": "r²SCAN", "program": "dft", "energy_above_hull_meV_per_atom": 3, "magnetic_order": "antiferromagnetic", "kind_of_order_is_decided_in_this_method": false}, "notes_on_the_results": {"notes": ["The gradients are for atoms at rest. Vzz is the tensor's principal value of largest size, in 10²¹ V/m², and η its asymmetry. A site's number counts its element's sites in the structure's order. None is given as a value, since a gradient at Pt didn't settle.", "At Pt1, Vzz = −4.20 along c and η = 0. A coarser mesh of k-points changes it by 9%.", "The gradient at Pt2 didn't settle, since its Vzz of about +1.55 changes by 1.43 on a coarser mesh of k-points.", "At Pt3, Vzz = −7.79 along c and η = 0.", "At Pt4, Vzz = −5.74 at right angles to c and η = 0.21.", "At Pt5, Vzz = −3.88 at right angles to c and η = 0.46. A coarser mesh of k-points changes it by 7%.", "By Löwdin's projections, Pt1's d orbitals hold 8.94 electrons, and dxy + dx²−y² − (dxz + dyz)/2 − dz² is +0.06, with z along the axis of Vzz; Pt3's d orbitals hold 8.92 electrons, and dxy + dx²−y² − (dxz + dyz)/2 − dz² is +0.03, with z along the axis of Vzz; Pt4's d orbitals hold 8.95 electrons, and dxy + dx²−y² − (dxz + dyz)/2 − dz² is +0.06, with z along the axis of Vzz. These counts move charge from anions to cations, so they compare only between sites with like neighbours, and to about 0.03 electron. A positive imbalance makes Vzz more positive, but uneven p orbitals, which aren't counted, often outweigh it.", "Vzz at other sites: V1 +0.63, V2 −2.16, Pd −0.36. Vzz at Pd is unsure, since it changes much with the k-points.", "At another element's site that isn't called unsure, a coarser mesh of k-points may change the gradient by up to a quarter, or by 0.04 × 10²¹ V/m² where it is small.", "The remaining notes are on the crystal's structure and ground state.", "The magnetic order is undecided, since the lowest states are too close to rank with confidence."]}, "run_times": {"this_property": ["r²SCAN single point with electric field gradients, 2 runs (32 atoms, spin-polarised, 800 eV cutoff): 3.6 min (128 k-points) and 6.3 min (200 k-points) on 16 vCPUs (AMD EPYC).", "r²SCAN single point (32 atoms, 576 k-points, spin-polarised): 9.9 min on 16 vCPUs (Intel Xeon).", "Together these used 5.3 vCPU-hours."]}}